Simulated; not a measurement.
{"formula": "Y3BiO7", "space_group": "Cmcm", "property": "relaxed structure and formation energy", "method": {"name": "r²SCAN", "program": "dft", "known_error": "On oxides and halides in our tests, it missed measured formation enthalpies by 0.07 eV per atom and volumes by 1% on average. Its competing phases and elements may have used any of our builds. Put on one zero, their energies agreed within 0.13 meV per atom in nine of ten, but about one magnetic run in fifty ended in another state."}, "notes": ["A learned potential took the relaxation's first steps, and DFT finished it. No distortion of lower symmetry was looked for, except any that an order of spins or orbitals brings, so the crystal may be unstable against one.", "The values with spin–orbit coupling rest on a further run, with no atom moved. All the others leave it out. In our tests on four compounds of Pb, formation energies lay 0.12 eV per atom below measured enthalpies on average without the coupling, and 0.03 below with it.", "The hull is built from a list of measured and predicted phases of these elements, in the same method. Most of those were relaxed by a learned potential and then loosely by DFT, which in a few left the potential's cell as it was.", "In our tests the cohesive energies of 22 transition metals missed by 0.4 eV per atom on average, and a compound carries its elements' errors in proportion.", "Without spin–orbit coupling, which lowers free atoms of Tl, Pb, Bi and Po, the cohesive energy is too high.", "A label such as Y1 counts that element's sites, in the structure's order.", "The formation energy is relative to hcp Y (ferromagnetic in r²SCAN, unlike the real metal; the moments lower that metal by about 40 meV per Y atom), rhombohedral Bi and O₂ molecules.", "The gap in r²SCAN is typically 20 to 30% too narrow, by our tests."], "structure": {"cell": {"a": 7.518, "b": 10.638, "c": 7.605}, "sites": [["Y", "4a", 0, 0, 0], ["Y", "8g", 0.2339, 0.2644, 0.25], ["Bi", "4b", 0, 0.5, 0], ["O", "4c", 0, 0.1372, 0.25], ["O", "4c", 0, 0.4169, 0.25], ["O", "4c", 0, 0.8689, 0.25], ["O", "16h", 0.2073, 0.3736, 0.53]], "relaxed_in": "r²SCAN", "before_relaxation": {"source": "a calculated one from the Alexandria database", "space_group": "Cmcm", "cell": {"a": 7.601, "b": 10.762, "c": 7.699}, "sites": [["Y", "4a", 0, 0, 0], ["Y", "8g", 0.2339, 0.2645, 0.25], ["Bi", "4b", 0, 0.5, 0], ["O", "4c", 0, 0.137, 0.25], ["O", "4c", 0, 0.4141, 0.25], ["O", "4c", 0, 0.8683, 0.25], ["O", "16h", 0.2099, 0.3731, 0.5296]]}}, "values": {"formation_energy_eV_per_atom": -2.986, "energy_above_hull_meV_per_atom": 11, "cohesive_energy_eV_per_atom": 6.12, "band_gap_eV": 1.92, "gap_is_direct": false, "least_direct_gap_eV": 2.15, "density_g_per_cm3": 6.42, "volume_Å3_per_atom": 13.82, "magnetic_order": "none", "formation_energy_with_spin_orbit_eV_per_atom": -2.944, "band_gap_with_spin_orbit_eV": 1.95, "least_direct_gap_with_spin_orbit_eV": 2.18, "dimensions_of_bonding": 3, "is_polar": false, "nearest_neighbours_Å": {"Bi–O": 2.07, "Y–O": 2.22}, "neighbours": {"Y1": "8 O (2 at 2.36, 2 at 2.40 and 4 at 2.59 Å) [YO₈ cube]", "Y2": "7 O at 2.22 to 2.43 Å", "Bi": "6 O (4 at 2.07 and 2 at 2.10 Å) [BiO₆ octahedron, angles 80 to 100°]", "O1 and O3": "4 Y at 2.22 to 2.40 Å", "O2": "2 Bi at 2.10 Å (130° apart) and 2 Y at 2.39 Å", "O4": "1 Bi at 2.07 Å and 3 Y (1 at 2.27, 1 at 2.43 and 1 at 2.59 Å)"}, "shortest_distances_of_other_pairs_Å": {"Y–Y": 3.52, "Y–Bi": 3.6, "Bi–Bi": 3.8}, "lowest_mixture_of_other_formulas": [{"formula": "YBiO4", "space_group": "P2/c", "share_of_atoms": 0.545, "formation_energy_eV_per_atom": -2.207, "structure_is_by_analogy": true}, {"formula": "Y2O3", "space_group": "Ia-3", "share_of_atoms": 0.455, "formation_energy_eV_per_atom": -3.871, "structure_is_from": "the Materials Project"}], "energy_above_that_mixture_meV_per_atom": -22}, "notes_on_the_results": {"notes": ["Through its 8 O, Y1 shares edges with 10 Y and 2 Bi. Through its 7 O, Y2 shares edges with 7 Y and 2 Bi, and corners with 1 Y and 2 Bi. Through its 6 O, Bi shares edges with 6 Y, and corners with 4 Y and 2 Bi (Bi–O–Bi 130°).", "The crystal lies 11 meV per atom above another structure of this formula, one built by analogy with a form of Tb₃SbO₇, in space group P-1. That structure has a formation energy of −2.997 eV per atom and 13.8 Å³ per atom, and is listed with 22 atoms in its primitive cell. On its own mesh of k-points, that structure's gap is 2.1 eV in r²SCAN.", "The relaxed crystal is itself among the listed phases, one built by analogy with a form of Y₃SbO₇.", "No moments survive from a start with parallel spins.", "The band gap is indirect, from the zone-boundary point k = (0, 1, 0) to Γ. The least direct gap lies at Γ. Here k is in the reciprocal axes of the conventional cell."]}, "run_times": {"relaxation_and_ground_state": ["The learned potential PET-MAD, first guess at the structure, which DFT may not use (22 atoms): 21 s on 4 vCPUs (Intel Xeon).", "r²SCAN single point, 3 runs (22 atoms): from 9 s (3×3×3 k-mesh) to 22 s (128 k-points) on 4 vCPUs (AMD EPYC), summing to 49 s.", "r²SCAN relaxation (22 atoms, 36 k-points, 5 steps): 10 s on 16 vCPUs (AMD EPYC).", "r²SCAN single point with band energies (22 atoms, 36 k-points, bands at 53 k-points): 8 s on 16 vCPUs (AMD EPYC).", "r²SCAN single point with band energies (22 atoms, 36 k-points, bands at 8 k-points): 12 s on 4 vCPUs (AMD EPYC).", "r²SCAN+SOC single point with band energies (22 atoms, 3×3×3 k-mesh, bands at 11 k-points): 15 s on 16 vCPUs (AMD EPYC).", "Together these used 14 vCPU-minutes."]}}